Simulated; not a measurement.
{"formula": "Bi2O3", "space_group": "P2_1/c", "property": "relaxed structure and ground state", "method": {"name": "PBE", "program": "VASP 6.6.1", "in_general": "The crystal is relaxed with density functional theory in VASP, a plane-wave PAW code, using PBE, a GGA functional, with spin. DFT starts from a learned potential's guess (PET-MAD or PET-OMat) where that lies near the starting structure, and from the starting structure too where the guess goes far. A few collinear magnetic orders are tried wherever a moment survives, and the relaxation keeps the starting symmetry unless such an order lowers it. All this is at 0 K, for perfectly ordered crystals, without zero-point energy, spin–orbit coupling, a Hubbard U or long-range dispersion forces. VASP gives the energies, forces and stresses, and our own optimiser moves the atoms and the cell, with the stress corrected for the finite cutoff.", "caveats": ["Spin–orbit coupling, which is left out, may narrow this gap. In our tests on 266 insulators with bismuth, pooled over methods from PBE and r²SCAN to hybrids and G₀W₀, it took 0.45 eV off the gap in the median, and up to 1.7."]}, "values": {"volume_Å3_per_atom": 17.34, "density_g_per_cm3": 8.93, "formation_energy_eV_per_atom": -1.187, "band_gap_eV": 2.29, "least_direct_gap_eV": 2.51, "magnetic_order": "none"}, "structure": {"cell": {"a": 5.936, "b": 8.36, "c": 7.572, "beta": 112.65}, "sites": [["Bi", "4e", 0.025, 0.1815, 0.3646], ["Bi", "4e", 0.46, 0.5385, 0.7232], ["O", "4e", 0.2315, 0.5302, 0.9884], ["O", "4e", 0.2653, 0.5515, 0.3746], ["O", "4e", 0.2773, 0.1995, 0.2076]], "relaxed_in": "PBE", "starting_structure": "a measured one from the Crystallography Open Database", "before_relaxation": {"space_group": "P2_1/c", "cell": {"a": 5.844, "b": 8.157, "c": 7.503, "beta": 112.97}, "sites": [["Bi", "4e", 0.0227, 0.1837, 0.3615], ["Bi", "4e", 0.4599, 0.5426, 0.7238], ["O", "4e", 0.232, 0.5283, 0.9894], ["O", "4e", 0.2649, 0.5477, 0.3728], ["O", "4e", 0.2771, 0.1957, 0.2074]]}}, "measured": ["Measured at an unlisted temperature: a = 5.844 Å, b = 8.157 Å, c = 7.503 Å and β = 112.97° (Ivanov et al., Powder Diffraction 16, 227, 2001; COD 1526458). The relaxed volume is 5.3% larger. In the measured cell, the relaxed fractional coordinates put every atom within 0.04 Å of its measured place."], "notes_on_the_results": {"notes": ["Relaxed Bi₂O₃: space group P2_1/c, 20 atoms in the primitive cell, 17.34 Å³ per atom, 8.93 g/cm³", "Neighbours: Bi1 has 5 O (3 at 2.15 to 2.25 and 2 at 2.54 to 2.64 Å). Bi2 has 6 O at 2.17 to 2.82 Å. O1 has 4 Bi at 2.15 to 2.82 Å. O2 has 3 Bi (1 at 2.17, 1 at 2.24 and 1 at 2.44 Å). O3 has 4 Bi (2 at 2.25, 1 at 2.62 and 1 at 2.64 Å, the nearest two 109° apart). The shortest Bi–Bi distance is 3.57 Å.", "Formation energy: −1.187 eV per atom, from rhombohedral Bi (space group R-3m) and O₂ molecules.", "Magnetism: no moments survive from a start with parallel spins.", "Band gap (PBE): 2.29 eV, indirect, from a point near k = (0.15, 0.01, −0.52) to Γ. The least direct gap is 2.51 eV, at a point near k = (0.31, 0, 0.24). Spin–orbit coupling, which is left out, may narrow this gap. In our tests on 266 insulators with bismuth, pooled over methods from PBE and r²SCAN to hybrids and G₀W₀, it took 0.45 eV off the gap in the median, and up to 1.7. Here k is in the reciprocal axes of the conventional cell."]}, "run_times": {"this_calculation": ["VASP, PBE single point (20 atoms, 20 k-points, spin-polarised, light settings): 92 s on 32 vCPUs (AMD EPYC).", "The learned potential PET-OMat, finite-difference Hessian to precondition DFT's relaxation, 3 runs (20 atoms): 7 to 9 s each on 4 vCPUs (AMD EPYC), summing to 23 s.", "VASP, PBE relaxation, 3 runs (20 atoms, 3 steps): from 2.2 min (20 k-points) to 5.4 min (60 k-points) on 32 vCPUs, summing to 10 min.", "VASP, PBE single point with band energies (20 atoms, 36 k-points, bands at 170 k-points): 8.9 min on 32 vCPUs (AMD EPYC).", "Together these used 11 vCPU-hours."]}}